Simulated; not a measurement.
{"formula": "Mg3Sc2UN6", "space_group": "C2/m", "property": "effective masses", "method": {"name": "r²SCAN without spin–orbit coupling or phonons, as the bare bands' conductivity masses, averaged over each edge's carriers at 300 K", "program": "The DFT code and BoltzTraP2 26.3.1"}, "notes": ["A carrier's mass is the harmonic mean over directions.", "The distance to the next band is the least at one k-point, among the states within 0.1 eV of the edge.", "In reality an actinide's 5f bands are much changed by spin–orbit coupling and by correlation, which are left out, so the figures for any edge that is made of them are only a rough guide.", "Coordinates of k are in the reciprocal axes of the conventional cell.", "The remaining notes are on the crystal's structure and ground state.", "In our tests against measurement, r²SCAN bound U₂N₃ too strongly, by 0.12 to 0.15 eV per atom, though it had UN's formation energy right.", "The gap in r²SCAN is typically 20 to 30% too narrow, by our tests.", "With spin–orbit coupling a gap in r²SCAN is usually too narrow, so it needn't be nearer the real one than the gap without."], "caution": "Some of these results are doubtful; see the notes after them.", "values": {"electron_mass_mₑ": 4.7, "electron_masses_by_direction_mₑ": {"along b": 3.7, "at 2° from c": 4.8, "at 2° from the normal to the bc plane": 6.3}, "electron_density_of_states_mass_mₑ": 4.3, "effective_density_of_conduction_states_at_300_K_per_cm3": 2.3e+20, "conduction_bottom_at": "zone-boundary point k = (0, 1, 0.5)", "distance_to_the_next_conduction_band_eV": 0.61, "hole_mass_mₑ": 1.9, "hole_masses_by_direction_mₑ": {"along b": 1.5, "at 3° from [101]": 1.6, "at 4° from [10−1]": 3.0}, "hole_density_of_states_mass_mₑ": 3.6, "effective_density_of_valence_states_at_300_K_per_cm3": 1.7e+20, "valence_top_at": "zone-boundary point k = (0, 1, 0.5)", "distance_to_the_next_valence_band_eV": 0.14}, "structure": {"cell": {"a": 5.587, "b": 9.693, "c": 5.438, "beta": 109.87}, "sites": [["Mg", "2a", 0, 0, 0], ["Mg", "4g", 0, 0.3284, 0], ["Sc", "4h", 0, 0.1664, 0.5], ["U", "2d", 0, 0.5, 0.5], ["N", "4i", 0.2531, 0, 0.7328], ["N", "8j", 0.2429, 0.3366, 0.739]], "relaxed_in": "r²SCAN", "starting_structure": "a calculated one from the Alexandria database"}, "ground_state": {"method": "r²SCAN", "program": "dft", "energy_above_hull_meV_per_atom": 31, "magnetic_order": "none"}, "notes_on_the_results": {"notes": ["The gap of these bands, 1.55 eV, is well under HSE06's with spin–orbit coupling, 2.63, so their edges may be other states than the real ones, or have other shapes."], "on_the_method": {"known_error": "We have no test on bands as narrow as its electrons', whose masses depend strongly on the functional, and whose real carriers often hop as small polarons."}}, "run_times": {"this_property": ["r²SCAN single point with band energies, 5 runs (12 atoms, 80 k-points): from 7 s (bands at 125 k-points) to 21 s (bands at 320 k-points) on 16 vCPUs (Intel Xeon), summing to 70 s.", "BoltzTraP2, band interpolation and Boltzmann transport (12 atoms, 4 bands, 646 irreducible k-points): 8 s on 4 vCPUs (AMD EPYC).", "Together these used 19 vCPU-minutes."]}}